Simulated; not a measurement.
{"formula": "La8Sb3As3", "space_group": "C2", "property": "Mössbauer parameters", "of": {"nucleus": "121Sb"}, "method": {"name": "r²SCAN+rVV10", "program": "dft", "known_error": "In our tests its isomer shifts missed 16 measured ones by 0.5 mm/s on average, and its quadrupole couplings missed 83 measured ones of various elements, three of them Sb's, by 10% in the median."}, "notes": ["The parameters are for atoms at rest. Velocities are for the γ ray of 37.13 keV. The coupling is eQVzz, for the ground level's tabulated quadrupole moment Q of −543 mb (Stone, IAEA, INDC(NDS)-0833, 2021). A site's number counts its element's sites in the structure's order.", "The hyperfine field rests on the calculated magnetic order, leaves out its orbital and dipolar parts, and isn't given as a value. At Sb in Pd₂MnSb it was 15% too large (Phys. Rev. C 13, OSTI 7362589).", "The isomer shift is against InSb, from the density at the nucleus by a straight line that is fitted to the measured shifts of 16 sites. In our tests that line put InSb itself at +0.47 mm/s, and not at zero. How well it ranks similar crystals hasn't been tested.", "Spin–orbit coupling is left out, which can move the gradients at and beside Sb. In our tests it moved some heavy elements' by next to nothing, and Bi's in Bi₂Se₃ by over half.", "The gradients are those of the magnetic state, whose order, uneven filling of the orbitals or slight distortion can give a site a gradient or an asymmetry that the structure's symmetry forbids.", "Where the asymmetry is near 1, the signs and Vzz's axis say little."], "caution": "The crystal's structure or ground state is in some doubt; see the notes after the results.", "structure": {"cell": {"a": 13.325, "b": 9.422, "c": 9.38, "beta": 134.36}, "sites": [["La", "4c", 0.0749, 0, 0.3993], ["La", "4c", 0.0791, 0.6231, 0.271], ["La", "4c", 0.1681, 0.3811, 0.7251], ["La", "4c", 0.187, 0.2344, 0.1276], ["Sb", "2a", 0, 0.9252, 0], ["Sb", "4c", 0.2455, 0.5601, 0.1143], ["As", "2b", 0, 0.694, 0.5], ["As", "4c", 0.1224, 0.3095, 0.3682]], "relaxed_in": "r²SCAN+rVV10", "starting_structure": "a guess, made by putting other elements into another crystal's structure, and relaxing or resizing it with learned potentials"}, "values": {"sites": {"Sb1": {"isomer_shift_mm_per_s": 1.27, "quadrupole_coupling_mm_per_s": 2.22, "Vzz_1e21_V_per_m2": -5.07, "asymmetry": 0.96, "Vzz_axis": "at 17° to its shortest bond (to La)", "contact_hyperfine_field_T": null}, "Sb2": {"isomer_shift_mm_per_s": 1.32, "quadrupole_coupling_mm_per_s": -2.21, "Vzz_1e21_V_per_m2": 5.04, "asymmetry": 0.53, "Vzz_axis": "at 83° to its shortest bond (to La)", "contact_hyperfine_field_T": null}}, "mean_isomer_shift_mm_per_s": 1.31}, "ground_state": {"method": "r²SCAN+rVV10", "program": "dft", "energy_above_hull_meV_per_atom": 42, "magnetic_order": "ferromagnetic", "kind_of_order_is_decided_in_this_method": false}, "notes_on_the_results": {"notes": ["At Sb1 the calculation gives a contact hyperfine field of −0.6 T, counted as positive along the crystal's net spin moment.", "At Sb2 the calculation gives a contact hyperfine field of −0.6 T, counted as positive along the crystal's net spin moment.", "By Löwdin's projections, Sb1's valence shell holds 1.50 s and 3.78 p electrons, of which the p orbital along the axis of Vzz holds 1.27 electrons, and the two across it 1.25 each on average; Sb2's valence shell holds 1.49 s and 3.79 p electrons, of which the p orbital along the axis of Vzz holds 1.26 electrons, and the two across it 1.26 each on average. These counts move charge from anions to cations, so they compare only between sites with like neighbours, and to about 0.03 electron. In our tests an imbalance of under 0.2 electron followed the gradient poorly. In a few test crystals an s electron was worth about −19 mm/s of shift, and a p electron +1.", "The remaining notes are on the crystal's structure and ground state.", "The magnetic order is undecided, since the lowest states are too close to rank with confidence. DFT often gives a metal weak moments that the real one lacks, so this one's may not be real."]}, "run_times": {"this_property": ["r²SCAN+rVV10 single point with electric field gradients, 2 runs (14 atoms, spin-polarised): 3.3 min (6×6×6 k-mesh) and 3.6 min (500 k-points) on 16 vCPUs (AMD EPYC).", "r²SCAN+rVV10 single point (14 atoms, 6×6×6 k-mesh, spin-polarised): 3.7 min on 16 vCPUs (AMD EPYC).", "Together these used 2.8 vCPU-hours."]}}